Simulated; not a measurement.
{"formula": "UV2Al20", "space_group": "Fd-3m", "property": "surface energy and work function", "of": {"face": "(1 0 0)", "terminations": ["U (out of UAl4), with 4 Al at 0.94 Å beneath it as cut", "2 Al, with 4 Al (out of UAl4) at 0.72 Å and 2 Al at 1.44 Å beneath it as cut"]}, "method": {"name": "r²SCAN on a slab", "program": "dft", "known_error": "In our r²SCAN tests on four faces of Fe and Ni, work functions were 0.25 to 1.0 eV too low, and Fe's mean surface energy matched measurement; other magnets' are untested."}, "notes": ["The slab was started in the crystal's magnetic order, and no other was tried at the face.", "Its f electrons can settle in other orbitals than the crystal's, which isn't checked directly. In our tests that moved a metal's surface energy by about 0.1 J/m², and made an oxide's far too high.", "The surface stress is rough: in our test on one face of a metal, it went from 0.8 to 1.9 N/m with the mesh and the thickness.", "The moments are sizes, for each element's outermost atoms, however deep those lie. Each is within a sphere whose radius is about 0.4 of its atom's shortest bond, so a change in that bond at the face changes the value by that alone.", "The cut isn't flat, but goes round some atoms.", "The slab's two sides differ, so its energy and stress are their means, and any pair of numbers is in the order of the terminations.", "The slab is bare and stoichiometric. A learned potential (PET-OMat) chose its cut and starting positions, from which r²SCAN relaxed it, with its middle held. A reconstruction may have been missed, and no other thickness was tried.", "The values leave out spin–orbit coupling.", "The remaining notes are on the crystal's structure and ground state.", "A partly filled 5f shell has several states in r²SCAN, and a calculation can end in one that is up to 0.1 eV per atom above the lowest, with another gap and another ranking of the magnetic orders. In our tests, r²SCAN's volumes for metals with moments on uranium ran from 4% too small to 7% too large.", "DFT can miss strong correlation in the 5f bands of uranium, so the real states at the Fermi level may be quite different.", "r²SCAN can give a metal moments that are too large, or that the real one lacks, and can choose the wrong order."], "caution": "Some of these results are doubtful; see the notes after them.", "values": {"mean_surface_energy_J_per_m2": 1.35, "work_function_eV": [3.68, 4.55], "mean_tensile_surface_stress_averaged_over_directions_N_per_m": 2.3, "outer_atoms_move_out_from_slab_middle_A": [{"U": -0.23}, {"Al": 0.02}], "moment_within_spheres_of_topmost_atoms_μB": [{"U": 2.61}, {"U": 2.24}], "their_moment_within_spheres_in_the_crystal_μB": [{"U": 2.24}, {"U": 2.24}]}, "structure": {"origin_choice": 2, "cell": {"a": 14.365}, "sites": [["U", "8a", 0.125, 0.125, 0.125], ["V", "16d", 0.5, 0.5, 0.5], ["Al", "16c", 0, 0, 0], ["Al", "48f", 0.4877, 0.125, 0.125], ["Al", "96g", 0.0593, 0.0593, 0.3249]], "relaxed_in": "r²SCAN", "starting_structure": "a calculated one from the Materials Project", "slab": {"atoms": 92, "thickness_A": 14.4, "surface_cell": {"a": 10.16, "b": 10.16, "gamma": 90.0}}}, "ground_state": {"method": "r²SCAN", "program": "dft", "energy_above_hull_meV_per_atom": 0, "magnetic_order": "antiferromagnetic"}, "notes_on_the_results": {"notes": ["Those differ slightly, which adds to the error of any difference between the runs, and can by itself fail a check.", "The cut breaks 36.8 Al–Al (2.67 to 3.06 Å), 9.7 U–Al (3.11 to 3.17 Å) and 5.8 V–Al (2.55 to 2.79 Å) bonds per nm², for the two new faces together.", "Another cut of this face gives 1.35 J/m², as the mean of its two sides.", "The remaining notes are on the crystal's structure and ground state.", "The ground state's moments on uranium are the spins alone, without the orbital moments that spin–orbit coupling brings. The real moments on uranium, and their order, may be quite different, and in many such metals they vanish."]}, "run_times": {"this_property": ["The learned potential PET-OMat, first guess at the structure, which DFT may not use (46 atoms): 10 s on 4 vCPUs (AMD EPYC).", "The learned potential PET-OMat, screening and relaxations of candidate slabs, 5 runs: from 8 s (at most 96 atoms) to 3.0 min (at most 200 atoms, 5 faces) on 16 vCPUs, summing to 6.5 min.", "r²SCAN relaxation in a fixed cell, 5 runs (spin-polarised, cell with vacuum): from 3.0 min (92 atoms, 16 k-points, 5 steps) to 19 min (138 atoms, 12 k-points, 7 steps) on 16 vCPUs (Intel Xeon), summing to 48 min.", "r²SCAN single point, 7 runs (spin-polarised): from 1.9 min (92 atoms, 36 k-points, cell with vacuum) to 19 min (138 atoms, 24 k-points, cell with vacuum) on 16 vCPUs, summing to 65 min.", "r²SCAN relaxation in a fixed cell (92 atoms, 16 k-points, spin-polarised, cell with vacuum, 4 steps): 46 min on 16 vCPUs (Intel Xeon).", "r²SCAN single point (92 atoms, 36 k-points, spin-polarised, cell with vacuum): 78 min on 16 vCPUs (Intel Xeon).", "r²SCAN single point (46 atoms, 312 k-points, spin-polarised): 1.9 h on 32 vCPUs (Intel Xeon).", "r²SCAN single point, with its SCF unconverged (46 atoms, 312 k-points, spin-polarised): 96 min on 16 vCPUs (Intel Xeon).", "Together these used 152 vCPU-hours.", "These runs were for 6 cuts of its faces together."]}}